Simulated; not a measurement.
{"material": "Hf0.5Zr0.5O2 with Gd on 12.5% of the cation sites and F on 6.25% of the anion sites, stress-free", "wanted": "its permittivity, stiffness and piezoelectric constants", "series": ["Hf0.5Zr0.5O2 with 4 X on cation sites and 4 F on anion sites, in a cell of 32 formula units, stress-free: the element X changes", "Hf0.5Zr0.5O2 with n Gd on cation sites and n F on anion sites, in a cell of 32 formula units, stress-free: the number n changes", "Fluorite oxides with 4 Gd on cation sites and 4 F on anion sites, in a cell of 32 formula units, stress-free: the host changes"], "method": "Plane-wave PAW DFT in our DFT code, at 0 K, in a neutral periodic cell of 32 formula units, Hf14Zr14Gd4O60F4, with a smooth cutoff centred at 570 eV (510 in HSE06). Structures were searched with the learned potential PET-MAD, and relaxed on the forces of r²SCAN+rVV10. The cations are in one fixed quasi-random arrangement. Vacancies and guest anions are on the lowest sites that a search of each stress-free phase found. The search for the tetragonal phase leans against forms in which Hf and Zr lose their eighth bond, so such a form can lie lower. The cell's edges are relaxed and its angles held, but for the monoclinic one. The 4f shell of Gd is held in the core. Values in r²SCAN, PBEsol, LDA and HSE06 are each relaxed again in that functional, on its own lattice. Gaps are between the last filled and the first empty level on four k-points that include Γ, after a search for lower electronic states. Optical permittivities and Born charges are by perturbation theory, on k-points that our DFT code refines. The ions' harmonic response, the stiffness and the Berry phases are by finite differences on the k-point (¼, ¼, ¼), and in HSE06 on those four points.", "definitions": "Permittivities are relative and at fixed strain, stiffnesses are at fixed field, and piezoelectric constants are the proper ones. All are those of one domain, with no part from moving walls, hopping defects or a change of phase. Axes 1, 2 and 3 are x, y and z, which lie along or near each cell's a, b and c. In the polar phase a is the long axis, and c points along the polarisation as counted from the fluorite structure. The tetragonal phase has a cell like the fluorite's, and its fourfold axis is that of its largest shift, which is usually a. d33f is along c, with the plane across it clamped. A mean is a third of the trace. The effective polar frequency is that at which one vibration with all the Born charges' strength would give the ions' part of the permittivity. The shifts are means along axis 3, for a field or a strain along it, and linearity is tested only there. Coordinations are Hoppe's effective ones.", "known_errors": ["Mean errors of r²SCAN+rVV10 against measurements at room temperature, with marks that were set beforehand: monoclinic and polar fluorites' static permittivity, 17% on 4 values (mark 25%); bulk yttria-stabilised zirconia's static permittivity, 21% on 4 values (mark 20%) and 44% on 1 change with doping, which misses; doped tetragonal and cubic films' static permittivity, 41% on 6 values (mark 25%), which misses; yttria-stabilised zirconia's optical permittivity, 9% on 1 value (mark 10%).", "For HfO2 and its alloys alone, the sizes were off by these amounts: static permittivity −31 to +145% (8 values).", "For ZrO2 and its alloys alone, the sizes were off by these amounts: static permittivity −11 to +27% (6 values); optical permittivity +9% (1 value).", "Laboratories differ by up to about half on these permittivities. Stiffnesses, piezoelectric constants, strained films and uncompensated vacancies weren't checked against measurements.", "Against denser k-meshes, in one or two doped cells, the semilocal permittivities, stiffnesses and e33 moved by 0.2% at most, and the shears' e by under 2%, but the one k-point splits tetragonal HfO2's two equal principal values by up to 6%.", "In 16 polar cells VASP, along our DFT code's patterns of shifts, differed on average by 2.9% in the ions' part of ε33, 3.7% in e33 and 0.6% in C33.", "In 3 doped hafnias, the standard deviation between two or three quasi-random arrangements was 0 to 2% in the monoclinic phase's mean static permittivity, 1 to 5% in the polar one's, 18 to 39% in the tetragonal one's and 7 to 43% in e33.", "In 5 doped zirconias, the standard deviation between two or three quasi-random arrangements was 0 to 1% in the monoclinic phase's mean static permittivity, 1 to 10% in the polar one's, 2 to 7% in the tetragonal one's and 3 to 32% in e33."], "doubts": ["Some of these results are doubtful; see the notes after them."], "phases": {"polar orthorhombic (Pca2₁)": {"mean_static_permittivity": {"r²SCAN+rVV10": 22.2, "r²SCAN": 22.9, "PBEsol": 23.4, "LDA": 22.0, "HSE06": 22.2}, "static_permittivity_11_22_33": {"r²SCAN+rVV10": [19.7, 22.8, 24.1], "r²SCAN": [20.3, 23.7, 24.8], "PBEsol": [20.9, 24.5, 24.9], "LDA": [19.6, 23.0, 23.4], "HSE06": [19.6, 22.9, 24.2]}, "mean_optical_permittivity": {"r²SCAN+rVV10": 4.69, "r²SCAN": 4.66, "PBEsol": 5.09, "LDA": 5.09, "HSE06": 4.37}, "e33_C_per_m2": {"r²SCAN+rVV10": -1.43, "r²SCAN": -1.27, "PBEsol": -1.3, "LDA": -1.48, "HSE06": -1.22}, "e31_C_per_m2": {"r²SCAN+rVV10": -1.28, "r²SCAN": -1.5, "PBEsol": -1.24, "LDA": -0.94, "HSE06": -1.63}, "e32_C_per_m2": {"r²SCAN+rVV10": -1.41, "r²SCAN": -1.4, "PBEsol": -1.34, "LDA": -1.29, "HSE06": -1.36}, "e15_C_per_m2": {"r²SCAN+rVV10": -0.17, "r²SCAN": -0.22, "PBEsol": -0.17, "LDA": -0.09, "HSE06": -0.25}, "e24_C_per_m2": {"r²SCAN+rVV10": 0.65, "r²SCAN": 0.64, "PBEsol": 0.67, "LDA": 0.7, "HSE06": 0.55}, "d33_pm_per_V": {"r²SCAN+rVV10": -2.7, "r²SCAN": -1.9, "PBEsol": -2.3, "LDA": -3.2, "HSE06": -1.7}, "d31_pm_per_V": {"r²SCAN+rVV10": -1.7, "r²SCAN": -2.9, "PBEsol": -1.8, "LDA": -0.4, "HSE06": -3.6}, "d32_pm_per_V": {"r²SCAN+rVV10": -2.2, "r²SCAN": -2.0, "PBEsol": -2.1, "LDA": -2.1, "HSE06": -1.7}, "d15_pm_per_V": {"r²SCAN+rVV10": -2.0, "r²SCAN": -2.8, "PBEsol": -2.1, "LDA": -1.0, "HSE06": -3.3}, "d24_pm_per_V": {"r²SCAN+rVV10": 7.7, "r²SCAN": 7.7, "PBEsol": 8.5, "LDA": 8.4, "HSE06": 6.4}, "d33f_pm_per_V": {"r²SCAN+rVV10": -3.99, "r²SCAN": -3.52, "PBEsol": -3.73, "LDA": -4.09, "HSE06": -3.3}, "C11_C22_C33_GPa": {"r²SCAN+rVV10": [365, 374, 362], "r²SCAN": [345, 372, 365], "PBEsol": [351, 361, 352], "LDA": [385, 380, 366], "HSE06": [338, 380, 374]}, "C23_C13_C12_GPa": {"r²SCAN+rVV10": [130, 116, 148], "r²SCAN": [129, 108, 138], "PBEsol": [128, 115, 144], "LDA": [138, 132, 162], "HSE06": [129, 102, 133]}, "C44_C55_C66_GPa": {"r²SCAN+rVV10": [85, 84, 116], "r²SCAN": [83, 78, 111], "PBEsol": [79, 78, 110], "LDA": [84, 86, 119], "HSE06": [86, 76, 110]}, "Hill_bulk_and_shear_moduli_GPa": {"r²SCAN+rVV10": [210, 102], "r²SCAN": [203, 100], "PBEsol": [204, 97], "LDA": [221, 103], "HSE06": [202, 101]}, "gap_eV": {"r²SCAN+rVV10": 4.55, "r²SCAN": 4.55, "PBEsol": 4.01, "LDA": 4.03, "HSE06": 5.71}, "lattice_constants_A": {"r²SCAN+rVV10": [5.291, 5.091, 5.129], "r²SCAN": [5.306, 5.103, 5.144], "PBEsol": [5.281, 5.085, 5.121], "LDA": [5.233, 5.046, 5.078], "HSE06": [5.3, 5.099, 5.14]}, "what_explains_them_in_r²SCAN+rVV10": {"volume_per_cation_site_A3": 34.53, "density_g_per_cm3": 8.176, "by_element": {"Gd": {"coordination": 6.9, "bond_A": 2.295, "bader_charge_e": 2.22, "mean_born_charge_e": 4.02, "shift_against_O_pm_per_MV_per_cm": 1.07, "shift_against_O_pm_per_percent_of_strain": -1.89}, "Hf": {"coordination": 6.7, "bond_A": 2.134, "bader_charge_e": 2.73, "mean_born_charge_e": 5.17, "shift_against_O_pm_per_MV_per_cm": 0.74, "shift_against_O_pm_per_percent_of_strain": -0.88}, "Zr": {"coordination": 6.7, "bond_A": 2.146, "bader_charge_e": 2.69, "mean_born_charge_e": 5.29, "shift_against_O_pm_per_MV_per_cm": 0.82, "shift_against_O_pm_per_percent_of_strain": -0.96}, "O": {"coordination": 3.4, "bond_A": 2.148, "bader_charge_e": -1.36, "mean_born_charge_e": -2.6}, "F": {"coordination": 2.9, "bond_A": 2.227, "bader_charge_e": -0.82, "mean_born_charge_e": -1.57, "shift_against_O_pm_per_MV_per_cm": -0.68, "shift_against_O_pm_per_percent_of_strain": 1.51}}, "largest_shear_stress_that_the_held_shape_leaves_GPa": 1.4, "anions'_mean_polar_shift_A": 0.278, "vacancies'_and_guest_anions'_sites": [{"what": "F", "bonded_sites": ["Gd", "Hf", "Hf"], "nearest_dopant_A": 2.0}, {"what": "F", "bonded_sites": ["Gd", "Hf", "Zr"], "nearest_dopant_A": 2.2}, {"what": "F", "bonded_sites": ["Hf", "Zr", "Zr"], "nearest_dopant_A": 4.4}, {"what": "F", "bonded_sites": ["Gd", "Hf", "Zr"], "nearest_dopant_A": 2.0}], "effective_polar_frequency_per_cm": 298, "ions'_part_of_the_permittivity_33": {"linear": 19.4, "between fields of ±1 MV/cm": 19.4}, "with_the_ions_clamped": {"e33_C_per_m2": 0.56, "C33_GPa": 412}, "ions'_part_of_e33_C_per_m2": {"linear": -1.99, "between strains of ±0.5%": -1.99}}}, "tetragonal (P4₂/nmc)": {"mean_static_permittivity": {"r²SCAN+rVV10": 38.1, "r²SCAN": 43.6, "PBEsol": 41.7, "LDA": 35.8, "HSE06": 44.4}, "static_permittivity's_principal_values": {"r²SCAN+rVV10": [21.6, 44.5, 48.1], "r²SCAN": [21.2, 48.5, 61.2], "PBEsol": [22.9, 48.5, 53.8], "LDA": [24.1, 39.6, 43.7], "HSE06": [20.9, 46.5, 65.9]}, "mean_optical_permittivity": {"r²SCAN+rVV10": 4.73, "r²SCAN": 4.7, "PBEsol": 5.14, "LDA": 5.17, "HSE06": 4.4}, "Hill_bulk_and_shear_moduli_GPa": {"r²SCAN+rVV10": [194, 64]}, "gap_eV": {"r²SCAN+rVV10": 4.57, "r²SCAN": 4.62, "PBEsol": 4.07, "LDA": 4.01, "HSE06": 5.8}, "lattice_constants_A": {"r²SCAN+rVV10": [5.204, 5.119, 5.134], "r²SCAN": [5.232, 5.131, 5.144], "PBEsol": [5.195, 5.111, 5.123], "LDA": [5.127, 5.068, 5.087], "HSE06": [5.223, 5.124, 5.136]}, "share_of_Hf_and_Zr_with_eight_bonds_of_those_that_vacancies_allow": {"r²SCAN+rVV10": 0.82, "r²SCAN": 0.71, "PBEsol": 0.79, "LDA": 0.82, "HSE06": 0.71}, "what_explains_them_in_r²SCAN+rVV10": {"volume_per_cation_site_A3": 34.2, "density_g_per_cm3": 8.256, "by_element": {"Gd": {"coordination": 7.6, "bond_A": 2.34, "bader_charge_e": 2.22, "mean_born_charge_e": 4.02, "shift_against_O_pm_per_MV_per_cm": 1.19}, "Hf": {"coordination": 6.6, "bond_A": 2.135, "bader_charge_e": 2.74, "mean_born_charge_e": 5.23, "shift_against_O_pm_per_MV_per_cm": 1.95}, "Zr": {"coordination": 6.9, "bond_A": 2.16, "bader_charge_e": 2.7, "mean_born_charge_e": 5.35, "shift_against_O_pm_per_MV_per_cm": 1.76}, "O": {"coordination": 3.4, "bond_A": 2.162, "bader_charge_e": -1.36, "mean_born_charge_e": -2.63}, "F": {"coordination": 2.6, "bond_A": 2.208, "bader_charge_e": -0.81, "mean_born_charge_e": -1.56, "shift_against_O_pm_per_MV_per_cm": -0.4}}, "anions'_mean_tetragonal_shift_along_a_b_c_A": [0.23, 0.02, 0.09], "vacancies'_and_guest_anions'_sites": [{"what": "F", "bonded_sites": ["Gd", "Hf", "Zr", "Zr"], "nearest_dopant_A": 2.1}, {"what": "F", "bonded_sites": ["Hf", "Hf", "Hf", "Zr"], "nearest_dopant_A": 4.2}, {"what": "F", "bonded_sites": ["Hf", "Zr", "Zr", "Zr"], "nearest_dopant_A": 4.1}, {"what": "F", "bonded_sites": ["Hf", "Hf", "Zr", "Zr"], "nearest_dopant_A": 4.2}], "effective_polar_frequency_per_cm": 217, "ions'_part_of_the_permittivity_33": {"linear": 43.0, "between fields of ±1 MV/cm": 43.4}}}, "monoclinic (P2₁/c)": {"mean_static_permittivity": {"r²SCAN+rVV10": 17.9, "r²SCAN": 18.3, "PBEsol": 18.7, "LDA": 17.7, "HSE06": 17.7}, "static_permittivity's_principal_values": {"r²SCAN+rVV10": [15.1, 18.8, 19.7], "r²SCAN": [15.5, 19.2, 20.2], "PBEsol": [15.8, 19.6, 20.7], "LDA": [14.9, 18.5, 19.6], "HSE06": [15.3, 18.4, 19.5]}, "mean_optical_permittivity": {"r²SCAN+rVV10": 4.53, "r²SCAN": 4.5, "PBEsol": 4.89, "LDA": 4.91, "HSE06": 4.21}, "Hill_bulk_and_shear_moduli_GPa": {"r²SCAN+rVV10": [171, 86]}, "gap_eV": {"r²SCAN+rVV10": 4.45, "r²SCAN": 4.47, "PBEsol": 3.9, "LDA": 3.89, "HSE06": 5.62}, "lattice_constants_A": {"r²SCAN+rVV10": [5.331, 5.181, 5.238], "r²SCAN": [5.367, 5.205, 5.234], "PBEsol": [5.336, 5.183, 5.224], "LDA": [5.28, 5.137, 5.188], "HSE06": [5.367, 5.21, 5.219]}, "what_explains_them_in_r²SCAN+rVV10": {"angles_deg": [90.0, 90.0, 99.0], "volume_per_cation_site_A3": 35.73, "density_g_per_cm3": 7.903, "by_element": {"Gd": {"coordination": 6.8, "bond_A": 2.281, "bader_charge_e": 2.22, "mean_born_charge_e": 3.97, "shift_against_O_pm_per_MV_per_cm": 0.51}, "Hf": {"coordination": 6.7, "bond_A": 2.131, "bader_charge_e": 2.72, "mean_born_charge_e": 5.13, "shift_against_O_pm_per_MV_per_cm": 0.54}, "Zr": {"coordination": 6.6, "bond_A": 2.141, "bader_charge_e": 2.68, "mean_born_charge_e": 5.18, "shift_against_O_pm_per_MV_per_cm": 0.57}, "O": {"coordination": 3.4, "bond_A": 2.146, "bader_charge_e": -1.36, "mean_born_charge_e": -2.57}, "F": {"coordination": 2.8, "bond_A": 2.216, "bader_charge_e": -0.81, "mean_born_charge_e": -1.53, "shift_against_O_pm_per_MV_per_cm": -0.04}}, "largest_shear_stress_that_the_held_shape_leaves_GPa": 0.2, "vacancies'_and_guest_anions'_sites": [{"what": "F", "bonded_sites": ["Gd", "Hf", "Zr"], "nearest_dopant_A": 2.1}, {"what": "F", "bonded_sites": ["Gd", "Hf", "Zr"], "nearest_dopant_A": 2.1}, {"what": "F", "bonded_sites": ["Gd", "Zr", "Zr"], "nearest_dopant_A": 2.1}, {"what": "F", "bonded_sites": ["Gd", "Hf", "Zr"], "nearest_dopant_A": 2.1}], "effective_polar_frequency_per_cm": 335, "ions'_part_of_the_permittivity_33": {"linear": 14.2, "between fields of ±1 MV/cm": 14.2}}}}, "changes": {"from": "Hf0.5Zr0.5O2, stress-free", "the polar phase's mean static permittivity": {"r²SCAN+rVV10": -0.7, "r²SCAN": -0.7, "PBEsol": -0.8, "LDA": -0.7, "HSE06": -0.5, "methods_agree_on_the_sign": "yes"}, "the polar phase's e33, in C/m²": {"r²SCAN+rVV10": 0.09, "r²SCAN": 0.1, "PBEsol": 0.14, "LDA": 0.13, "HSE06": 0.13, "methods_agree_on_the_sign": "yes"}, "the polar phase's d33 with its plane clamped, in pm/V": {"r²SCAN+rVV10": -0.11, "r²SCAN": -0.04, "PBEsol": 0.09, "LDA": 0.07, "HSE06": 0.02, "methods_agree_on_the_sign": "no"}, "the tetragonal phase's mean static permittivity": {"r²SCAN+rVV10": -22.1, "r²SCAN": -33.7, "PBEsol": -21.7, "LDA": -10.4, "HSE06": -18.5, "methods_agree_on_the_sign": "yes"}, "the monoclinic phase's mean static permittivity": {"r²SCAN+rVV10": -0.6, "r²SCAN": -0.5, "PBEsol": -0.7, "LDA": -0.8, "HSE06": -0.4, "methods_agree_on_the_sign": "yes"}}, "r²SCAN+rVV10_structure_of_the_polar_phase": {"cell_A": [[10.581, 0.0, 0.0], [0.0, 10.182, 0.0], [0.0, 0.0, 10.257]], "fractional_positions": {"Gd": "0.9861 0.9889 0.9909; 0.7642 0.4927 0.7559; 0.4860 0.4859 0.4908; 0.5045 0.2549 0.2431", "Hf": "0.9856 0.9944 0.4990; 0.0192 0.7553 0.2511; 0.9817 0.4922 0.4999; 0.0168 0.2602 0.7499; 0.7413 0.7642 0.4956; 0.7364 0.2621 0.5084; 0.5130 0.7675 0.7631; 0.5160 0.7590 0.2493; 0.4855 0.4962 0.9972; 0.5175 0.2545 0.7495; 0.2664 0.9877 0.2583; 0.2368 0.7644 0.0090; 0.2323 0.7567 0.5031; 0.2421 0.2672 0.9980", "Zr": "0.0076 0.7605 0.7439; 0.9864 0.4910 0.0036; 0.0118 0.2635 0.2610; 0.7631 0.9950 0.7440; 0.7742 0.9782 0.2439; 0.7320 0.7573 0.9991; 0.7640 0.4882 0.2515; 0.7344 0.2602 0.9993; 0.4814 0.9946 0.0020; 0.4828 0.9862 0.5035; 0.2631 0.9904 0.7503; 0.2731 0.4795 0.7426; 0.2624 0.4962 0.2448; 0.2324 0.2552 0.4987", "O": "0.8585 0.8549 0.8666; 0.8844 0.8571 0.6188; 0.8719 0.8506 0.3742; 0.8796 0.8459 0.1286; 0.9483 0.5954 0.8282; 0.8168 0.5944 0.5580; 0.9333 0.5881 0.3171; 0.8166 0.5882 0.0644; 0.8801 0.3449 0.8822; 0.8875 0.3513 0.6214; 0.8679 0.3517 0.3783; 0.8857 0.3574 0.1309; 0.9305 0.0901 0.7980; 0.8141 0.0851 0.5580; 0.9343 0.0874 0.3195; 0.8145 0.0973 0.0822; 0.6115 0.9037 0.8775; 0.6337 0.8842 0.6269; 0.6205 0.8911 0.3767; 0.6322 0.8935 0.1268; 0.6730 0.6719 0.8271; 0.6759 0.6547 0.3292; 0.5648 0.6624 0.0714; 0.6077 0.3864 0.8786; 0.6314 0.3799 0.6267; 0.6332 0.3804 0.3719; 0.6372 0.3998 0.1187; 0.6855 0.1623 0.8145; 0.5688 0.1513 0.5700; 0.5703 0.1562 0.0559; 0.3653 0.8536 0.8793; 0.3835 0.8522 0.6298; 0.3666 0.8430 0.3789; 0.3818 0.8580 0.1285; 0.4333 0.5902 0.8175; 0.3133 0.5952 0.5783; 0.4300 0.5906 0.2990; 0.3143 0.5941 0.0602; 0.3689 0.3512 0.8706; 0.3763 0.3428 0.6269; 0.3504 0.3588 0.3697; 0.3783 0.3677 0.1122; 0.4282 0.0888 0.8199; 0.3134 0.0851 0.5716; 0.4304 0.0726 0.3288; 0.3144 0.0989 0.0809; 0.1231 0.8729 0.8689; 0.1327 0.8926 0.6233; 0.1166 0.8930 0.3768; 0.1389 0.8907 0.1314; 0.0663 0.6565 0.5738; 0.1803 0.6583 0.3266; 0.0723 0.6581 0.0759; 0.1243 0.3945 0.8752; 0.1320 0.3918 0.6245; 0.1104 0.3945 0.3772; 0.1333 0.3891 0.1255; 0.1744 0.1503 0.8351; 0.0673 0.1577 0.5711; 0.1793 0.1559 0.3203", "F": "0.5717 0.6638 0.5835; 0.6882 0.1465 0.3266; 0.1895 0.6526 0.8214; 0.0689 0.1707 0.0758"}}, "notes_on_the_results": {"doubts": ["In r²SCAN, PBEsol and HSE06 the tetragonal cell has distorted with the cell's own period, and only 71 to 79% of the Hf and Zr that could have eight bonds keep them. That can halve its permittivity."]}, "run_times": ["one phase's search with PET-MAD, and its r²SCAN+rVV10 relaxations in our DFT code, 6 runs (96 atoms): 922 to 4,200 s each on 8 vCPUs (AMD EPYC, Intel Xeon).", "r²SCAN+rVV10 relaxations and responses to fields and strains, for 3 phases, in our DFT code (96 atoms): 3,227 s on 16 vCPUs (AMD EPYC).", "the phases relaxed again in r²SCAN, in our DFT code, with steps from PET-MAD (96 atoms): 561 s on 8 vCPUs (Intel Xeon).", "r²SCAN relaxations and responses to fields and strains, for 3 phases, in our DFT code (96 atoms): 3,733 s on 16 vCPUs (AMD EPYC 9755).", "the phases relaxed again in PBEsol, in our DFT code, with steps from PET-MAD (96 atoms): 416 s on 8 vCPUs (Intel Xeon).", "PBEsol relaxations and responses to fields and strains, for 3 phases, in our DFT code (96 atoms): 2,909 s on 16 vCPUs (AMD EPYC 9755).", "the phases relaxed again in LDA, in our DFT code, with steps from PET-MAD (96 atoms): 461 s on 8 vCPUs (Intel Xeon).", "LDA relaxations and responses to fields and strains, for 3 phases, in our DFT code (96 atoms): 1,002 s on 16 vCPUs (AMD EPYC).", "HSE06 relaxations and responses to fields and strains, for 3 phases, in our DFT code (96 atoms): 508 s on one H100."]}